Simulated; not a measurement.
{"formula": "SrCuVSe3", "space_group": "P2_1/m", "property": "magnetic ground state among collinear orders", "method": {"name": "r²SCAN", "program": "dft", "known_error": "On metals of V to Ni other than oxides and halides in our tests, it told rightly whether a magnet has a net moment or is an antiferromagnet in 82 of 96, made strong magnets' net moments 14% too large on average, and gave moments to 13 of 22 that have no magnetic order. Its competing phases and elements may have used any of our builds. Put on one zero, their energies agreed within 0.13 meV per atom in nine of ten, but about one magnetic run in fifty ended in another state."}, "notes": ["The moments are spins alone, and a site's is that within a sphere whose radius is about 0.4 of its atom's shortest bond.", "A label such as Se1 counts that element's sites, in the structure's order.", "The polarisation is averaged over about 0.1 eV.", "Without a U, r²SCAN can turn an insulating sulfide or selenide with moments into a metal, as r²SCAN did GaV₄S₈ in our tests, though most such metals had no gap in HSE06 either.", "r²SCAN can give a metal moments that are too large, or that the real one lacks, and can choose the wrong order."], "caution": "Some of these results are doubtful; see the notes after them.", "structure": {"cell": {"a": 7.908, "b": 3.932, "c": 8.907, "beta": 106.58}, "sites": [["Sr", "2e", 0.2098, 0.25, 0.2469], ["Cu", "2e", 0.082, 0.25, 0.5897], ["V", "2e", 0.6797, 0.25, 0.1595], ["Se", "2e", 0.1093, 0.25, 0.8645], ["Se", "2e", 0.5461, 0.25, 0.8547], ["Se", "2e", 0.7565, 0.25, 0.4623]], "relaxed_in": "r²SCAN", "starting_structure": "a calculated one from the Open Quantum Materials Database"}, "values": {"magnetic_order": "ferromagnetic", "kind_of_order_is_decided_in_this_method": false, "net_moment_μB_per_formula_unit": 2.0, "magnetisation_T": 0.18, "site_moments_μB": {"Cu": -0.09, "V": 2.05, "Se1": -0.06, "Se2": -0.07, "Se3": -0.08}, "spin_polarisation_at_fermi_level_percent": 100, "whole_band_gap_of_the_insulating_spin_eV": 1.31, "list_of_orders": [{"order": "parallel spins", "energy_meV_per_magnetic_atom": 0}, {"order": "spins opposed in none of the V–V pairs at 3.93 Å, all at 6.77 Å and none at 6.98 Å", "energy_meV_per_magnetic_atom": 5.3}, {"order": "spins opposed in half of the V–V pairs at 3.93 Å, all at 6.77 Å and none at 6.98 Å", "energy_meV_per_magnetic_atom": 16.0}, {"order": "spins opposed in half of the V–V pairs at 3.93 Å, none at 6.77 Å and none at 6.98 Å", "energy_meV_per_magnetic_atom": 17.9}]}, "ground_state": {"method": "r²SCAN", "program": "dft", "energy_above_hull_meV_per_atom": 64}, "notes_on_the_results": {"notes": ["By their coarse meshes of k-points, the list's energies can be several meV off.", "The search of magnetic orders also led to another form, with space group P-1 and 22.10 Å³ per atom, which is 4 meV per atom lower. That form is ferromagnetic, with moments of up to 1.96 μB within atomic spheres.", "The magnetic order is undecided, since the lowest states are too close to rank with confidence. One of them has opposed spins and no net moment, and the values are for another.", "This is the lowest state, but for one that is told of below, found from 11 collinear starts. The list's distances and energies, per V, are from rougher runs with fewer k-points, on the structure relaxed from parallel spins. With the two compared states relaxed and with the full k-points, the best other state (spins opposed in 3/4 of the pairs at 3.93 Å, half at 6.77 Å and half at 6.98 Å) lies 2.8 meV per V higher. The list leaves out further states, from +22 up.", "The best other state, which lay at +49 meV per V in the rougher runs, has relaxed into a structure that differs from the ground state's by a strain of up to 1.7% and shifts of up to 0.11 Å. A start with parallel spins that is relaxed from there ends in another form, 4 meV per atom below the one whose results are given here. So the difference between the orders holds a change of structure, and isn't only a coupling of the spins.", "It is a half-metal, with its gap in the minority spin."]}}